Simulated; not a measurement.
{"material": "amorphous Ge₂₈Si₁₀Se₆₂", "family": "selector and phase-change alloys", "design": {"base": "Se", "second": "Ge", "second_percent": 28, "third": "Si", "third_percent": 10, "fourth": null, "fourth_percent": 0}, "nominal_atomic_percent": {"Ge": 28.0, "Se": 62.0, "Si": 10.0}, "method": "One cell of this glass, which learned potentials quenched from the melt and DFT then relaxed. One cell's values scatter about the glass's. The melts were cooled under a load, which was chosen to bring six trial glasses near their measured densities. So fast a quench leaves more disorder than a real glass has, and the composition may really crystallise or unmix. VASP then calculated the cells in r²SCAN+rVV10 at one k-point, without spin. A cell counts as relaxed if no force is over 0.15 eV/Å. A learned potential proposes how the ions follow a strain or a field, and directions in which it slides are pinned. That can leave one cell's modulus a fifth too high. The moduli are Voigt's averages, an upper bound. Neighbours are counted within 0.4 Å of the sum of their covalent radii but not across four-membered rings, and their means are over the atoms. The mean bond length averages each kind of bond's median. The formation energy is from the elements' crystals and molecules, whose runs had their own cutoff and k-meshes, with no correction. The electrons' responses are plain r²SCAN's. The spectrum is of independent electrons on a finer mesh, with the empty bands raised by HSE06's shift. Tauc's line is fitted where α is 100,000 to 400,000 per cm. The index is at 1550 nm, from that spectrum alone. The index leaves out the defects' absorption, below the Tauc gap or under 0.25 eV in r²SCAN. A nearly gapless cell's index can be a fifth from the others'.", "check_against_measurements": {"summary": "Against measurements on chalcogenide films and glasses, this method's mean error, and its root-mean-square error in a change, were: density 3% low and 4% (32 cases, and 1 with no value); Young's modulus 14% low and 20% (32 cases); index 7% high and 11% (18 cases); dielectric constant κ 4% high and 24% (8 cases, and 2 with no value); Tauc gap 22% low and 29% (27 cases). Over amorphous materials of all sorts, they were 1% high and 2% for 50 bond lengths, and 1% high and 13% for 53 coordination numbers. Between like materials the Tauc gap did no better than predicting no change. There were too few cases to judge dielectric constant κ. No formation energy or thermal conductivity was compared.", "properties": {"density": {"bar": "met", "least_change_taken_as_resolved": "10%"}, "Young's modulus": {"bar": "missed, with an error in a change of 20%, against a bar of 13% and 44% for predicting no change", "least_change_taken_as_resolved": "22%"}, "refractive index": {"bar": "missed, with an error in a change of 11%, against a bar of 3.5% and 22% for predicting no change", "least_change_taken_as_resolved": "13%"}, "mean bond length": {"bar": "missed, with an error in a change of 2.7% among films, against a bar of 2% and 22% for predicting no change", "least_change_taken_as_resolved": "4%"}, "mean coordination number": {"bar": "missed, with an error in a change of 13% (15% among films), against a bar of 10% and 69% for predicting no change", "least_change_taken_as_resolved": "17%"}}, "failed": {"Tauc gap, between like materials": "an error in a change of 29%, against a bar of 9% and 24% for predicting no change"}}, "atoms_in_the_cell": {"Ge": 28, "Se": 62, "Si": 10}, "density_g_per_cm3": 4.19, "youngs_modulus_gpa": 19.413, "mean_coordination": 2.74, "mean_bond_length_angstrom": 2.371, "formation_energy_ev_per_atom": -0.244, "bulk_modulus_gpa": 14.352, "shear_modulus_gpa": 7.615, "failures": [], "structure_from_the_learned_potential": {"cubic_cell_side_angstrom": 14.15, "positions_angstrom": {"Ge": [[13.99, 10.856, 7.104], [4.162, 11.347, 9.831], [0.499, 2.083, 6.871], [0.313, 8.743, 3.74], [8.827, 4.764, 10.346], [3.622, 2.911, 1.001], [10.953, 0.343, 2.183], [11.779, 13.603, 12.973], [3.432, 6.55, 1.699], [2.831, 9.484, 3.565], [7.195, 12.412, 4.89], [7.109, 2.157, 11.624], [11.95, 8.058, 6.081], [9.782, 6.914, 2.801], [4.035, 7.623, 10.686], [2.42, 11.832, 0.958], [6.666, 9.074, 4.873], [4.675, 0.169, 13.702], [6.339, 6.856, 8.028], [2.48, 2.652, 4.508], [8.594, 12.457, 9.992], [1.172, 0.204, 12.832], [8.624, 0.086, 4.19], [11.04, 10.099, 4.715], [0.435, 8.661, 8.235], [6.398, 2.962, 8.773], [10.649, 2.953, 12.937], [11.729, 4.294, 5.531]], "Se": [[11.143, 8.745, 13.194], [4.855, 2.966, 4.329], [4.9, 4.923, 0.727], [3.023, 11.837, 3.225], [7.61, 4.698, 7.707], [7.103, 10.697, 3.236], [13.29, 1.172, 12.223], [12.288, 2.369, 6.865], [9.926, 3.615, 4.13], [8.853, 11.272, 14.042], [9.824, 12.444, 7.732], [2.751, 5.584, 10.849], [10.938, 13.8, 4.459], [10.322, 6.753, 10.534], [13.381, 12.998, 8.032], [13.173, 4.996, 3.796], [1.478, 0.613, 5.236], [1.561, 4.063, 6.175], [10.95, 3.271, 10.221], [5.043, 1.14, 1.678], [11.725, 11.885, 11.36], [0.213, 7.516, 5.94], [2.824, 6.087, 3.974], [1.656, 3.181, 2.277], [0.808, 10.2, 0.383], [9.79, 0.647, 12.872], [6.492, 14.096, 12.275], [8.081, 7.889, 1.223], [8.703, 9.994, 10.53], [4.346, 8.727, 1.841], [5.288, 3.412, 10.814], [10.748, 5.47, 0.977], [13.664, 5.809, 9.064], [4.289, 9.247, 5.613], [12.374, 2.153, 1.603], [3.513, 9.099, 8.92], [6.414, 12.247, 8.594], [1.359, 6.573, 0.521], [4.251, 11.993, 13.625], [4.115, 5.869, 7.286], [5.066, 13.438, 5.028], [8.628, 0.747, 1.9], [13.39, 5.074, 12.421], [10.912, 6.05, 6.915], [6.578, 6.76, 4.392], [12.014, 12.722, 1.024], [8.123, 9.314, 6.714], [3.992, 8.674, 12.842], [7.925, 1.675, 5.859], [1.647, 12.663, 11.2], [1.223, 1.602, 9.111], [0.419, 8.478, 11.565], [12.058, 9.438, 8.091], [1.237, 13.858, 0.985], [6.242, 6.892, 10.507], [11.318, 9.066, 2.4], [3.023, 1.874, 12.819], [2.863, 12.374, 7.915], [8.161, 1.567, 9.583], [13.486, 10.934, 4.66], [4.683, 1.71, 7.748], [8.231, 3.646, 13.074]], "Si": [[11.989, 5.261, 10.576], [0.601, 6.256, 11.018], [9.71, 9.325, 0.706], [4.479, 6.866, 5.346], [11.488, 4.053, 2.537], [7.909, 11.58, 7.029], [5.686, 1.342, 5.763], [1.788, 8.45, 13.396], [1.235, 13.464, 9.039], [10.068, 10.503, 12.218]]}}, "structure_relaxed_by_dft": {"cubic_cell_side_angstrom": 14.191, "positions_angstrom": {"Ge": [[13.851, 10.889, 7.319], [4.044, 11.353, 9.789], [0.471, 2.135, 6.89], [0.388, 8.814, 3.959], [8.882, 4.711, 10.399], [3.561, 2.949, 1.028], [10.998, 0.33, 2.231], [11.808, 13.568, 13.067], [3.396, 6.593, 1.711], [2.898, 9.508, 3.628], [7.172, 12.436, 4.867], [7.117, 2.152, 11.629], [12.132, 8.102, 6.105], [10.119, 7.003, 2.896], [3.903, 7.628, 10.659], [2.381, 11.839, 0.927], [6.79, 9.087, 4.743], [4.655, 0.207, 13.705], [6.396, 6.969, 7.958], [2.46, 2.709, 4.536], [8.536, 12.362, 10.006], [1.154, 0.252, 12.893], [8.631, 0.078, 4.228], [11.253, 10.164, 4.72], [0.535, 8.827, 8.471], [6.44, 3.025, 8.755], [10.658, 2.873, 13.008], [11.789, 4.365, 5.558]], "Se": [[11.12, 8.624, 13.234], [4.824, 2.98, 4.317], [4.863, 4.935, 0.758], [3.0, 11.864, 3.189], [7.677, 4.758, 7.705], [7.112, 10.792, 3.135], [13.282, 1.119, 12.239], [12.309, 2.433, 6.896], [10.0, 3.676, 4.133], [8.889, 11.215, 14.03], [9.726, 12.581, 7.725], [2.755, 5.537, 10.885], [10.954, 13.835, 4.515], [10.444, 6.646, 10.592], [13.344, 13.075, 8.208], [13.258, 5.052, 3.833], [1.449, 0.666, 5.249], [1.565, 4.108, 6.231], [10.936, 3.158, 10.274], [5.014, 1.177, 1.648], [11.791, 11.842, 11.456], [0.444, 7.657, 6.187], [2.788, 6.196, 4.002], [1.617, 3.265, 2.319], [0.726, 10.285, 0.244], [9.808, 0.557, 12.953], [6.373, 14.137, 12.166], [8.243, 7.9, 1.458], [8.893, 9.915, 10.458], [4.316, 8.775, 1.796], [5.38, 3.544, 10.818], [10.888, 5.512, 0.992], [13.719, 5.656, 9.094], [4.492, 9.297, 5.646], [12.436, 2.137, 1.639], [3.214, 9.103, 8.884], [6.388, 12.009, 8.562], [1.321, 6.59, 0.541], [4.204, 12.066, 13.624], [4.195, 5.89, 7.273], [5.041, 13.501, 5.037], [8.668, 0.702, 1.929], [13.469, 4.902, 12.469], [11.032, 6.126, 6.96], [6.57, 6.762, 4.283], [12.045, 12.73, 1.094], [8.382, 9.308, 6.501], [3.875, 8.744, 12.781], [7.89, 1.752, 5.797], [1.761, 12.817, 11.236], [1.192, 1.656, 9.129], [0.293, 8.349, 11.627], [11.866, 9.56, 8.029], [1.198, 13.877, 0.983], [6.163, 7.188, 10.45], [11.524, 9.216, 2.346], [3.005, 1.979, 12.886], [2.796, 12.466, 7.91], [8.13, 1.524, 9.564], [13.715, 11.036, 4.813], [4.696, 1.765, 7.771], [8.229, 3.538, 13.187]], "Si": [[12.065, 5.102, 10.615], [0.578, 6.125, 11.058], [9.802, 9.333, 0.752], [4.527, 6.909, 5.335], [11.589, 4.076, 2.547], [7.931, 11.524, 6.963], [5.662, 1.362, 5.77], [1.7, 8.46, 13.424], [1.201, 13.564, 9.085], [10.137, 10.427, 12.247]]}}, "run_times": ["melt and quench on a learned NEP in LAMMPS, and an anneal on PET-MAD-S 1.6, 6 runs (100 atoms): 1,130 to 1,164 s each on 4 vCPUs (AMD EPYC).", "r²SCAN+rVV10 relaxation in VASP, 6 runs (100 atoms): 545 to 2,045 s each on 16 vCPUs (AMD EPYC, Intel Xeon).", "r²SCAN response to a field in VASP, 4 runs (100 atoms): 1,710 to 2,395 s each on 16 vCPUs (AMD EPYC).", "r²SCAN+rVV10 force constants in VASP, 4 runs (100 atoms): 532 to 574 s each on 16 vCPUs (AMD EPYC, Intel Xeon).", "r²SCAN+rVV10 elastic constants in VASP, 6 runs (100 atoms): 756 to 1,268 s each on 16 vCPUs (AMD EPYC, Intel Xeon).", "HSE06 levels in VASP, 4 runs (100 atoms): 161 to 268 s each on 16 vCPUs (AMD EPYC, Intel Xeon).", "r²SCAN optical spectrum in VASP, 4 runs (100 atoms): 432 to 585 s each on 16 vCPUs (AMD EPYC, Intel Xeon)."]}